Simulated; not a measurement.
{"formula": "Ba2Pt6GaGe", "space_group": "R-3m", "property": "electric field gradients and quadrupole couplings", "method": {"name": "r²SCAN", "program": "dft", "known_error": "These runs use's own PAW data, which differ from the ground state's."}, "notes": ["The gradients are for atoms at rest. Vzz is the tensor's principal value of largest size. A coupling is the size of eQVzz/h, for the isotope's tabulated quadrupole moment Q (Stone, IAEA, INDC(NDS)-0833, 2021).", "Spin–orbit coupling is left out, which can move the gradients at and beside Pt. In our tests it moved some heavy elements' by next to nothing, and Bi's in Bi₂Se₃ by over half.", "We haven't compared a gradient at Pt with measurement, so the known error doesn't cover it."], "caution": "Some of these results are doubtful; see the notes after them.", "values": {"sites": {"Ba": {"Vzz_1e21_V_per_m2": -7.72, "asymmetry": 0.0, "isotope": "137Ba", "quadrupole_coupling_size_MHz": 44.1, "highest_NQR_line_MHz": 22.0}, "Pt": {"Vzz_1e21_V_per_m2": 24.4, "asymmetry": 0.86, "Vzz_axis": "at 82° to its shortest bond (to Ge)"}, "Ga": {"Vzz_1e21_V_per_m2": -12.3, "asymmetry": 0.0, "isotope": "69Ga", "quadrupole_coupling_size_MHz": 50.8, "highest_NQR_line_MHz": 25.4}, "Ge": {"Vzz_1e21_V_per_m2": 11.1, "asymmetry": 0.0, "isotope": "73Ge", "quadrupole_coupling_size_MHz": 52.7, "highest_NQR_line_MHz": 8.79}}}, "structure": {"cell": {"a": 6.732, "c": 16.706}, "sites": [["Ba", "6c", 0, 0, 0.2916], ["Pt", "18h", 0.1334, 0.8666, 0.1204], ["Ga", "3a", 0, 0, 0], ["Ge", "3b", 0, 0, 0.5]], "relaxed_in": "r²SCAN", "starting_structure": "a calculated one from the Alexandria database"}, "ground_state": {"method": "r²SCAN", "program": "dft", "energy_above_hull_meV_per_atom": 37, "magnetic_order": "none"}, "notes_on_the_results": {"notes": ["By Löwdin's projections in the DFT code, Pt's d orbitals hold 9.07 electrons, and dxy + dx²−y² − (dxz + dyz)/2 − dz² is −0.15, with z along the axis of Vzz. These counts move charge from anions to cations, so they compare only between sites with like neighbours, and to about 0.03 electron. A positive imbalance makes Vzz more positive, but uneven p orbitals, which aren't counted, often outweigh it.", "The gradient at Pt is what is left of large parts that cancel.", "At Ba, Ga and Ge, a coarser mesh of k-points may change the gradient by up to a quarter, or by 0.04 × 10²¹ V/m² where it is small.", "Where the asymmetry is near 1, Vzz's sign and axis say little."]}, "run_times": {"this_property": ["r²SCAN single point with electric field gradients (10 atoms, 12×12×12 k-mesh): 1.9 min on 4 vCPUs (Intel Xeon).", "r²SCAN single point with electric field gradients on a coarser k-mesh as a check (10 atoms, 1,024 k-points): 2.3 min on 4 vCPUs (Intel Xeon).", "r²SCAN single point (10 atoms, 432 k-points): 29 s on 4 vCPUs (AMD EPYC).", "Together these used 19 vCPU-minutes."]}}